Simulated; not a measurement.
{"formula": "Ba3Si6O9N4", "space_group": "P3", "property": "surface energy and band edges", "of": {"face": "(0 0 0 1)", "terminations": ["half a plane of Ba, with Ba at 0.87 Å and 3 O at 1.39 Å beneath it as cut", "half a plane of Ba, with Ba at 0.42 Å and 3 O at 0.88 Å beneath it as cut"]}, "method": {"name": "r²SCAN on a slab", "program": "dft"}, "notes": ["The cut leaves half of one plane on each side, and a face that ends in a whole plane can have very different values.", "The cut breaks 23.0 Ba–O (2.70 to 3.32 Å) bonds per nm², for the two new faces together.", "The slab's two sides differ, so its energy and stress are their means, and any pair of numbers is in the order of the terminations.", "The slab is bare and stoichiometric. A learned potential (PET-OMat) chose its cut.", "The remaining notes are on the crystal's structure and ground state.", "The gap in r²SCAN is typically 20 to 30% too narrow, by our tests."], "caution": "Some of these results are doubtful; see the notes after them.", "values": {"mean_surface_energy_J_per_m2": null, "ionisation_energy_eV": null, "electron_affinity_eV": null}, "structure": {"cell": {"a": 7.256, "c": 6.796}, "sites": [["Ba", "1a", 0, 0, 0], ["Ba", "1b", "1/3", "2/3", 0.1277], ["Ba", "1c", "2/3", "1/3", 0.1891], ["Si", "3d", 0.0403, 0.7868, 0.4843], ["Si", "3d", 0.451, 0.0738, 0.6962], ["O", "3d", 0.0097, 0.7205, 0.257], ["O", "3d", 0.1188, 0.4107, 0.5447], ["O", "3d", 0.3924, 0.016, 0.9226], ["N", "1a", 0, 0, 0.5333], ["N", "3d", 0.4251, 0.2942, 0.6319]], "relaxed_in": "r²SCAN", "starting_structure": "a calculated one from the Materials Project", "slab": {"atoms": 132, "thickness_A": 20.4, "surface_cell": {"a": 7.26, "b": 12.57, "gamma": 90.0}}}, "ground_state": {"method": "r²SCAN", "program": "dft", "energy_above_hull_meV_per_atom": 0, "magnetic_order": "none"}, "notes_on_the_results": {"notes": ["As cut, the slab has an electric field inside, from a polar cut or from charge that passes between its sides, and it wasn't relaxed. Another termination of this face needn't have one. Such a field tilts a slab's levels, and makes its energy depend on its thickness. So its figures are unreliable, and none is given as a value."], "on_the_method": {"known_error": "None applies, since it gives no value."}}, "run_times": {"this_property": ["The learned potential PET-OMat, first guess at the structure, which DFT may not use (22 atoms): 12 s on 4 vCPUs (AMD EPYC).", "The learned potential PET-OMat, screening and relaxations of candidate slabs, 4 runs (at most 128 atoms): from 93 s (1 face) to 7.1 min (13 faces) on 16 vCPUs, summing to 14 min.", "r²SCAN single point, 14 runs: from 21 s (66 atoms, 4 k-points, cell with vacuum) to 10 min (110 atoms, 48 k-points, cell with vacuum) on 16 vCPUs, summing to 42 min.", "r²SCAN single point, 2 runs: 47 s (22 atoms, 54 k-points) and 58 s (44 atoms, 4 k-points, cell with vacuum) on 4 vCPUs (Intel Xeon).", "r²SCAN single point, 3 runs: from 16 s (22 atoms, 54 k-points) to 37 s (22 atoms, 36 k-points) on 4 vCPUs, summing to 77 s.", "r²SCAN single point (44 atoms, 9 k-points, cell with vacuum): 3 s on one H100 GPU.", "r²SCAN relaxation in a fixed cell (44 atoms, 9 k-points, cell with vacuum, 6 steps): 21 s on 16 vCPUs (AMD EPYC).", "r²SCAN relaxation in a fixed cell, 3 runs (cell with vacuum): from 39 s (66 atoms, 9 k-points, 8 steps) to 99 s (110 atoms, 6 k-points, 7 steps) on 16 vCPUs (Intel Xeon), summing to 3.3 min.", "r²SCAN single point with band energies, 2 runs (9 k-points, cell with vacuum): 93 s (66 atoms, bands at 20 k-points) and 2.8 min (110 atoms, bands at 17 k-points) on 16 vCPUs (Intel Xeon).", "r²SCAN single point with band energies, 2 runs (22 atoms, bands at 1 k-point): 20 s (18 k-points) and 23 s (3×3×3 k-mesh) on 4 vCPUs (Intel Xeon).", "HSE06 single point with band energies (22 atoms, 18 k-points, bands at 5 k-points): 19 s on 16 vCPUs (AMD EPYC).", "HSE06 single point, 2 runs (4 k-points, cell with vacuum): 51 s (44 atoms) and 1.9 min (66 atoms) on 16 vCPUs (Intel Xeon).", "Together these used 18 vCPU-hours and 3 s of an H100.", "These runs were for 4 cuts of its faces together."]}}